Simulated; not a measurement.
{"formula": "PdBr", "space_group": "R-3m", "property": "band gap", "method": {"name": "HSE06, without phonons or spin–orbit coupling", "program": "dft", "known_error": "In our tests HSE06 closed several narrow gaps, of up to 0.3 eV, and an optical one of 0.75 eV. A zero can also be false where the real crystal has a lower symmetry."}, "notes": ["The calculation keeps the crystal's symmetry, so it could miss a gap that needs orbitals or charges to order, or atoms to pair."], "values": {"band_gap_eV": 0.0}, "structure": {"cell": {"a": 3.785, "c": 21.195}, "sites": [["Pd", "6c", 0, 0, 0.1332], ["Br", "6c", 0, 0, 0.4038]], "relaxed_in": "r²SCAN+rVV10", "starting_structure": "a calculated one from the Alexandria database"}, "ground_state": {"method": "r²SCAN+rVV10", "program": "dft", "energy_above_hull_meV_per_atom": 33, "band_gap_eV": 0.0, "magnetic_order": "none"}, "run_times": {"this_property": ["HSE06 single point with band energies (4 atoms, 196 k-points, bands at 6 k-points): 25 s on 16 vCPUs (AMD EPYC).", "HSE06 single point (4 atoms, 196 k-points): 13 s on 16 vCPUs (AMD EPYC).", "Together these used 10 vCPU-minutes."]}}